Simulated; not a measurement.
{"formula": "Ti5Ir6Al", "space_group": "Immm", "property": "Mössbauer parameters", "of": {"nucleus": "193Ir"}, "method": {"name": "r²SCAN", "program": "dft", "known_error": "These runs use the DFT code's usual PAW data, as the ground state did."}, "notes": ["The hyperfine field rests on the calculated magnetic order, leaves out its orbital and dipolar parts, which can be as large, and isn't given as a value. It has hardly been tested at this nucleus, and may be several times off.", "Spin–orbit coupling is left out, which can move the gradients at and beside Ir. In our tests it moved some heavy elements' by next to nothing, and Bi's in Bi₂Se₃ by over half.", "The gradients are those of the magnetic state, whose order, uneven filling of the orbitals or slight distortion can give a site a gradient or an asymmetry that the structure's symmetry forbids.", "The remaining notes are on the crystal's structure and ground state.", "r²SCAN can give a metal moments that are too large, or that the real one lacks, and can choose the wrong order."], "caution": "Some of these results are doubtful; see the notes after them.", "structure": {"cell": {"a": 4.16, "b": 6.833, "c": 12.354}, "sites": [["Ti", "2a", 0, 0, 0], ["Ti", "4i", 0, 0, 0.3252], ["Ti", "4j", 0.5, 0, 0.1516], ["Ir", "4h", 0, 0.2267, 0.5], ["Ir", "8l", 0, 0.264, 0.1676], ["Al", "2d", 0.5, 0, 0.5]], "relaxed_in": "r²SCAN", "starting_structure": "a calculated one from the Alexandria database"}, "values": {"sites": {"Ir1": {"isomer_shift_mm_per_s": 0.91, "quadrupole_splitting_mm_per_s": 0.18, "contact_hyperfine_field_T": null}, "Ir2": {"isomer_shift_mm_per_s": 1.07, "quadrupole_splitting_mm_per_s": 1.7, "Vzz_1e21_V_per_m2": 11.0, "asymmetry": 0.11, "Vzz_axis": "along b", "contact_hyperfine_field_T": null}}, "mean_isomer_shift_mm_per_s": 1.02}, "ground_state": {"method": "r²SCAN", "program": "dft", "energy_above_hull_meV_per_atom": 0, "magnetic_order": "antiferromagnetic"}, "notes_on_the_results": {"notes": ["The parameters are for atoms at rest. Velocities are for the γ ray of 73 keV. The splitting has the sign of eQVzz, for the ground level's tabulated quadrupole moment Q of +751 mb (Stone, IAEA, INDC(NDS)-0833, 2021). A site's number counts its element's sites in the structure's order.", "At Ir1, a coarser mesh of k-points changes the quadrupole splitting by 0.09 mm/s.", "So its gradient, in 10²¹ V/m², isn't given as a value: Vzz = +1.14 along a and η = 0.56.", "At Ir1 the calculation gives a contact hyperfine field of size 12.9 T.", "At Ir2 the calculation gives a contact hyperfine field of size 5.1 T.", "By Löwdin's projections in the DFT code, Ir1's d orbitals hold 8.03 electrons, and dxy + dx²−y² − (dxz + dyz)/2 − dz² is +0.01, with z along the axis of Vzz; Ir2's d orbitals hold 8.01 electrons, and dxy + dx²−y² − (dxz + dyz)/2 − dz² is −0.07, with z along the axis of Vzz. These counts move charge from anions to cations, so they compare only between sites with like neighbours, and to about 0.03 electron. A positive imbalance makes Vzz more positive, but uneven p orbitals, which aren't counted, often outweigh it.", "The isomer shift is against Ir metal, from the density at the nucleus by a straight line that is fitted to the measured shifts of 7 sites. So few sites make the known error itself unsure, and five of them are complex ions, which we calculated in salts of our own choice."]}, "run_times": {"this_property": ["r²SCAN single point with electric field gradients (24 atoms, 560 k-points, spin-polarised): 1.9 min on 16 vCPUs (Intel Xeon).", "r²SCAN single point with electric field gradients on a coarser k-mesh as a check (24 atoms, 270 k-points, spin-polarised): 64 s on 16 vCPUs (Intel Xeon).", "r²SCAN single point (24 atoms, 240 k-points, spin-polarised): 74 s on 16 vCPUs (AMD EPYC).", "Together these used 66 vCPU-minutes."]}}